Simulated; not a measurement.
{"material": "Fm-3m SrF₂(110) on monolayer MoSe₂", "what": "A dielectric film's permittivity, and the inverse capacitance of its ideal interface, calculated in r²SCAN+rVV10", "check_against_measurements": "The interface capacitance from this method failed its check against measurements, so it is only an ideal, abrupt interface's and shouldn't be taken for a real device's. On six measured capacitors it did worse than guessing, being about 60 m²/F too low for two of amorphous Al₂O₃, for which sapphire stood in, and from 7 too low to 9 too high for the others. The permittivities were far better than guessing, but also missed the bars that were set beforehand: the static one through a few crystals with soft modes, and the electronic one narrowly.", "cell": {"method": "Both lattices are from r²SCAN+rVV10 in VASP, and the channel is strained to fit the film. This is the pair's smallest fit, whose faces needn't be those that would grow. The learned potential PET-MAD, with D3's dispersion, relaxed 32 placings and chose the endings and how the two lie, on a thicker channel that was then cut to one layer. r²SCAN+rVV10 in our DFT code then relaxed the stack to 0.01 eV/Å, within any symmetry that it nearly had, and with the channel's furthest plane of atoms held where that potential left it. The DFT runs have no spin. It wasn't searched for unstable modes, and nothing tests whether the two would react.", "film": {"bulk_lattice_lengths_A": [5.774, 5.774, 5.774], "atoms": 132, "thickness_between_outer_atoms_A": 20.3, "plane_at_the_interface_before_relaxing": "4 Sr and 8 F"}, "channel": {"bulk_lattice_lengths_A": [3.31, 3.31, 13.126], "atoms": 30, "thickness_between_outer_atoms_A": 3.4, "plane_at_the_interface_before_relaxing": "10 Se", "strain_in_the_plane": "+0.7% and −1.3%"}, "shortest_distance_across": "3.26 Å, from the channel's Se to the film's Sr"}, "warnings": ["The film meets the channel with a bare cut of its crystal, whose atoms lack neighbours. A real, passivated face may lie further off, and each Å of vacuum adds 11.3 m²/F."], "definitions": "The permittivity is along the film's normal. For a film of thickness t, 1/C per area is t/(ε ε₀) plus this one interface's inverse capacitance, and a capacitor's other interface adds its own. t counts from where the film would begin if all its atoms had the density of its middle, and each Å by which that plane is moved into the film adds 11.29/ε m²/F. A negative value only means that the film acts thinner than t. The added oxide thickness is the same quantity in Å of SiO₂. The channel's quantum capacitance is left out, and is a further term in series, which can be far larger. Here t counts from 1.98 Å above the channel's highest atom. Our DFT code's own output counts t from the input's dielectric_boundary, midway between the two sides, so it prints another value.", "with_relaxed_ions": {"method": "r²SCAN+rVV10, on 6×3 k-points with 0.026 eV of Fermi–Dirac smearing. A charged sheet over the film draws in 3×10¹² electrons per cm², and the values come from a straight line through the potential's change in the film. The ions relax in its field, at 0 K, with the film free along its normal and in shear but clamped in its plane. Constant forces cancel those that the first relaxation left.", "program": "Our DFT code (PAW, 500 eV)", "known_error": "The permittivity was a median of 4% from measurements at room temperature, on 39 crystals, but four of the five measured above 30 came out 18 to 110% too high. The inverse capacitance failed its check, and in trials on about 40 stacks a thicker film, a tighter relaxation or an electrode's finer k-mesh moved it by up to 0.8 m²/F, but for one that then fell into another structure.", "errors_from_the_lines_bend_and_any_leak_alone": {"permittivity": 0.002, "inverse_capacitance_m2_per_F": 0.007}, "static_permittivity": 6.4, "inverse_interface_capacitance_m2_per_F": 6.9, "added_oxide_thickness_A": 2.4}, "with_frozen_ions": {"method": "r²SCAN+rVV10, on 6×3 k-points with 0.026 eV of Fermi–Dirac smearing. A charged sheet over the film draws in 3×10¹² electrons per cm², and the values come from a straight line through the potential's change in the film. The ions are frozen.", "program": "Our DFT code (PAW, 500 eV)", "known_error": "The permittivity was 5% too high on average, against 36 measured crystals. This inverse capacitance wasn't compared with measurements. A k-mesh twice as fine moved it by up to 0.3 m²/F on ten electrodes. VASP repeated it within 0.5 on five of the six stacks that had a value in both codes.", "errors_from_the_lines_bend_and_any_leak_alone": {"permittivity": 0.0003, "inverse_capacitance_m2_per_F": 0.007}, "electronic_permittivity": 2.18, "inverse_interface_capacitance_m2_per_F": 9.4, "added_oxide_thickness_A": 3.2}, "bulk_crystal": {"method": "The dielectric response of the film's bulk crystal in r²SCAN+rVV10, along the film's normal, at 0 K and in a fixed cell", "program": "our DFT code", "known_error": "Against measurements, the electronic value was 5% too high on average (41 crystals). The static one was a median of 5% off (43), but up to 60% too high where a mode is soft, and over three times too high in rutile.", "pressure_at_this_lattice_GPa": -0.4, "static_permittivity": 6.49, "electronic_permittivity": 2.18}, "structure": {"about": "As relaxed above. The first 132 atoms are the film's.", "cell_in_the_plane_A": [[0.0, 5.774], [-16.331, 0.0]], "symbols": "Sr F F Sr F F Sr F F Sr F F Sr F F Sr F F Sr F F Sr F F Sr F F Sr F F Sr F F Sr F F Sr F F Sr F F Sr F F Sr F F Sr F F Sr F F Sr F F Sr F F Sr F F Sr F F Sr F F Sr F F Sr F F Sr F F Sr F F Sr F F Sr F F Sr F F Sr F F Sr F F Sr F F Sr F F Sr F F Sr F F Sr F F Sr F F Sr F F Sr F F Sr F F Sr F F Sr F F Sr F F Se Mo Se Se Mo Se Se Mo Se Se Mo Se Se Mo Se Se Mo Se Se Mo Se Se Mo Se Se Mo Se Se Mo Se", "positions_A": "-12.24 5.81 32.57; -10.20 1.40 32.70; -10.20 4.45 32.70; -10.20 2.92 30.75; -12.24 4.36 30.66; -12.24 1.48 30.66; -12.24 0.03 28.62; -10.20 1.48 28.66; -10.20 4.36 28.66; -10.20 2.92 26.62; -12.24 4.36 26.61; -12.24 1.48 26.61; -12.24 0.03 24.57; -10.20 1.48 24.58; -10.20 4.37 24.58; -10.20 2.92 22.54; -12.24 4.36 22.54; -12.24 1.48 22.54; -12.24 0.04 20.51; -10.20 1.48 20.51; -10.20 4.37 20.51; -10.20 2.92 18.46; -12.24 4.37 18.48; -12.24 1.48 18.48; -12.24 5.81 16.46; -10.20 1.48 16.42; -10.20 4.37 16.42; -10.20 2.93 14.33; -12.24 4.37 14.41; -12.24 1.48 14.41; -12.24 5.81 12.49; -10.20 1.41 12.38; -10.20 4.44 12.37; -8.16 5.81 32.57; -6.12 1.40 32.70; -6.12 4.45 32.70; -6.12 2.92 30.75; -8.16 4.36 30.66; -8.16 1.48 30.66; -8.16 0.03 28.62; -6.12 1.48 28.66; -6.12 4.36 28.66; -6.12 2.92 26.62; -8.16 4.36 26.61; -8.16 1.48 26.61; -8.16 0.03 24.57; -6.12 1.48 24.58; -6.12 4.37 24.58; -6.12 2.92 22.54; -8.16 4.36 22.54; -8.16 1.48 22.54; -8.16 0.04 20.51; -6.12 1.48 20.51; -6.12 4.37 20.51; -6.12 2.92 18.47; -8.16 4.36 18.48; -8.16 1.48 18.48; -8.16 5.81 16.47; -6.12 1.48 16.43; -6.12 4.37 16.43; -6.12 2.93 14.34; -8.16 4.36 14.43; -8.16 1.49 14.43; -8.16 5.81 12.52; -6.11 1.41 12.38; -6.12 4.45 12.39; -4.08 5.81 32.57; -2.03 1.40 32.70; -2.03 4.45 32.70; -2.03 2.92 30.75; -4.08 4.36 30.66; -4.08 1.48 30.66; -4.08 0.03 28.62; -2.03 1.48 28.66; -2.03 4.36 28.66; -2.03 2.92 26.62; -4.08 4.36 26.61; -4.08 1.48 26.61; -4.08 0.03 24.58; -2.03 1.48 24.58; -2.03 4.37 24.58; -2.03 2.92 22.54; -4.08 4.36 22.54; -4.08 1.48 22.55; -4.08 0.04 20.52; -2.03 1.48 20.51; -2.03 4.37 20.51; -2.03 2.92 18.47; -4.08 4.36 18.48; -4.08 1.48 18.49; -4.08 5.81 16.48; -2.03 1.48 16.43; -2.03 4.37 16.43; -2.03 2.93 14.34; -4.08 4.36 14.45; -4.08 1.49 14.45; -4.08 5.81 12.55; -2.04 1.41 12.38; -2.04 4.45 12.39; 0.01 5.81 32.57; -14.28 1.40 32.70; -14.28 4.45 32.70; -14.28 2.92 30.75; -16.32 4.36 30.66; -16.32 1.48 30.66; 0.01 0.03 28.62; -14.28 1.48 28.66; -14.28 4.36 28.66; -14.28 2.92 26.62; 0.01 4.36 26.61; 0.01 1.48 26.61; 0.01 0.03 24.57; -14.28 1.48 24.58; -14.28 4.37 24.58; -14.28 2.92 22.54; 0.01 4.36 22.54; 0.01 1.48 22.54; 0.01 0.04 20.51; -14.28 1.48 20.51; -14.28 4.37 20.51; -14.28 2.92 18.46; 0.01 4.36 18.48; 0.01 1.48 18.48; -16.32 5.81 16.47; -14.28 1.48 16.42; -14.28 4.37 16.42; -14.28 2.93 14.33; -16.32 4.36 14.43; -16.32 1.49 14.43; -16.32 5.81 12.52; -14.29 1.41 12.38; -14.28 4.44 12.37; -10.62 0.13 6.04; -12.24 4.92 7.70; -10.60 0.13 9.35; -13.87 0.13 6.04; -15.50 4.92 7.69; -13.88 0.13 9.35; -12.24 3.01 6.04; -13.88 2.05 7.70; -12.24 3.01 9.37; -0.80 0.12 6.02; -2.44 4.91 7.66; -0.82 0.13 9.31; -15.50 3.01 6.03; -0.81 2.05 7.68; -15.52 3.01 9.36; -4.08 0.12 6.01; -5.71 4.91 7.66; -4.08 0.12 9.30; -2.44 3.01 6.00; -4.08 2.05 7.66; -2.45 3.01 9.34; -7.35 0.12 6.02; -8.98 4.92 7.69; -7.33 0.13 9.31; -5.71 3.01 6.00; -7.34 2.05 7.68; -5.70 3.01 9.34; -8.99 3.01 6.03; -10.61 2.05 7.70; -8.97 3.01 9.36"}, "run_times": ["structure search with the learned potential PET-MAD and D3 (192 atoms): 355 s on 16 vCPUs (AMD EPYC).", "r²SCAN+rVV10 relaxation of the stack in our DFT code, with no result: 517 s on 16 vCPUs (AMD EPYC).", "r²SCAN+rVV10 relaxation of the stack in our DFT code (162 atoms): 641 s on 32 vCPUs (AMD EPYC).", "r²SCAN+rVV10 gating of the stack with frozen ions in our DFT code (162 atoms): 800 s on 32 vCPUs (AMD EPYC).", "r²SCAN+rVV10 gating of the stack with relaxed ions in our DFT code (162 atoms): 2,291 s on 60 vCPUs (Intel Xeon).", "r²SCAN+rVV10 dielectric response of the bulk crystal in our DFT code (3 atoms): 11 s on 16 vCPUs (AMD EPYC)."]}